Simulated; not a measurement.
{"formula": "Fe2RuGa", "space_group": "P4/mmm", "property": "electric field gradients and quadrupole couplings", "method": {"name": "r²SCAN", "program": "dft", "known_error": "In our tests on 74 crystals, none a known magnet or with a U, 83 quadrupole couplings lay typically 10% from the measured ones, but small ones can be far off, and in four salts with nearly degenerate d orbitals Fe's Mössbauer splittings were mostly 1.6 to 3 times too large."}, "notes": ["The gradients are for atoms at rest. Vzz is the tensor's principal value of largest size. A coupling is the size of eQVzz/h, for the isotope's tabulated quadrupole moment Q (Stone, IAEA, INDC(NDS)-0833, 2021).", "The gradients are those of the magnetic state, whose order, uneven filling of the orbitals or slight distortion can give a site a gradient or an asymmetry that the structure's symmetry forbids. Where it makes a site's atoms differ, the largest is given. An NQR line leaves out the hyperfine field of that order, which would split it.", "The remaining notes are on the crystal's structure and ground state.", "r²SCAN puts the magnetic metals Cr, Fe and Co too low in energy beside many of their compounds, so one that has been made can seem unstable, most of all where that element is among its competing phases.", "r²SCAN can give a metal moments that are too large, or that the real one lacks, and can choose the wrong order."], "caution": "Some of these results are doubtful; see the notes after them.", "values": {"sites": {"Fe": {"Vzz_1e21_V_per_m2": -5.21, "asymmetry": 0.27}, "Ru": {"Vzz_1e21_V_per_m2": -8.64, "asymmetry": 0.0, "isotope": "101Ru", "quadrupole_coupling_size_MHz": 96.1, "highest_NQR_line_MHz": 28.8}, "Ga": {"Vzz_1e21_V_per_m2": 3.26, "asymmetry": 0.0, "Vzz_axis": "along c", "isotope": "69Ga", "quadrupole_coupling_size_MHz": 13.5, "highest_NQR_line_MHz": 6.74}}}, "structure": {"cell": {"a": 3.646, "c": 3.917}, "sites": [["Fe", "2e", 0, 0.5, 0.5], ["Ru", "1a", 0, 0, 0], ["Ga", "1c", 0.5, 0.5, 0]], "relaxed_in": "r²SCAN", "starting_structure": "a calculated one from the Alexandria database"}, "ground_state": {"method": "r²SCAN", "program": "dft", "energy_above_hull_meV_per_atom": 46, "magnetic_order": "ferromagnetic"}, "notes_on_the_results": {"notes": ["By Löwdin's projections, Ga's p orbital along the axis of Vzz holds 0.93 electrons, and the two across it 0.87 each on average. These counts move charge from anions to cations, so they compare only between sites with like neighbours, and to about 0.03 electron. In our tests an imbalance of under 0.2 electron followed the gradient poorly.", "At Fe and Ru, a coarser mesh of k-points may change the gradient by up to a quarter, or by 0.04 × 10²¹ V/m² where it is small.", "The remaining notes are on the crystal's structure and ground state.", "The ground state leaves out spin–orbit coupling, which is strong on Ru, and can change or remove the moments, and with them the order and any gap."]}, "run_times": {"this_property": ["r²SCAN single point with electric field gradients, 2 runs (4 atoms, spin-polarised): 50 s (7,168 k-points) and 80 s (19,360 k-points) on 16 vCPUs (Intel Xeon).", "r²SCAN single point (4 atoms, 3,888 k-points, spin-polarised): 2.7 min on 4 vCPUs (Intel Xeon).", "Together these used 45 vCPU-minutes."]}}